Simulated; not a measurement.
{"material": "amorphous SiO₂/largely crystalline HfO₂ with an oxide layer of La, at 3.6×10¹⁴ cations/cm²", "family": "thinner and thicker dipole layers between amorphous silica and largely crystalline hafnia", "design": {"dopant": "La", "codopant": null, "share": 50, "cations": 4}, "added_cations_1e14_per_cm2": {"La": 3.63}, "method": "Learned potentials made this structure. NEP89 quenched the two films, and PET-MAD relaxed them, and then, with every mass set to 25 u, melted the middle of the stack at 5000 K, held it at 3200 K for 4.5 ps, cooled it to 1400 K in 9 ps and then to 100 K, and relaxed it. r²SCAN at 500 eV (PAW, Γ point, dipole correction) then relaxed it for up to 12 steps, towards 0.12 eV/Å. Atoms tagged 0 stayed where the potentials put them, and those tagged 2 moved as one body. The undoped stacks' and crystalline oxides' values were calculated beforehand in the DFT code, with the same PAW files. A threshold shift is the vacuum step of a blank, which is the same stack with a layer of HfO₂, less this stack's. The blank's layer has as many cations as this one. What HSE06 adds to the blank is taken from a blank with eight. No cell was tested for whether bonds still join the silica to the hafnia.", "check_against_measurements": "At this dose the method failed its check. With La, Al and Y, mean shifts from the blank were 0.165 V off, where predicting no shift gives 0.166, though the three came out in the measured order. From the stack with no layer, which wasn't the check's zero, they were 0.05 V off. The measured values were interpolated or scaled from other doses, and the other elements and quantities are unchecked at this one. Measured with La alone, in other stacks: −55 mV for each 10¹⁴/cm² (Suarez-Segovia et al., IEEE Electron Device Letters), and −0.35 V from a cap of unknown dose (Sato et al., VLSI Symposium 2008).", "limits": "There is no silicon channel, gate metal or fixed charge, and the layer was put at the interface by hand. The potentials have no explicit long-range electrostatics. PET-MAD's energies favour large dipoles more than r²SCAN's do, so it probably exaggerates differences between layers. The slab's free faces can set its gap. The melt's height is fixed by an assumed volume for each oxide, which the added thickness mostly repeats.", "note": "This is one small glass. Its step scatters from glass to glass by 0.6 to 1.2 V, depending on the layer, so only the mean of many is a prediction. A state's shares are as the DFT code divides it among the atoms, and another division would give other shares.", "zero_of_the_shifts": "The blank only adds HfO₂ to HfO₂, which should shift nothing, yet its vacuum step lies 0.21 ± 0.05 V from that of the stack with no layer, for an unknown cause. So the zero of these shifts is unsure by about that much, and those from the blank were mostly more negative than the measured ones.", "threshold_shift_of_all_cells_V": {"mean": -0.358, "standard_error": 0.069, "cells": 128, "mean_from_the_stack_with_no_layer": -0.145}, "r2SCAN": {"vacuum_step_hafnia_less_silica_eV": -1.705, "slab_gap_eV": 3.8, "highest_filled_state_shares": {"O": 0.93, "Si": 0.03, "Hf": 0.0, "La": 0.04}, "lowest_empty_state_shares": {"O": 0.4, "Si": 0.0, "Hf": 0.6, "La": 0.0}, "threshold_shift_V": -0.001, "largest_force_left_eV_per_angstrom": 0.083, "dopants": {"La": {"effective_coordination_number": 4.94, "oxygen_bond_angstrom": 2.404, "share_of_its_oxygens_on_Si": 0.56, "share_of_its_oxygens_on_Hf": 0.56}}, "Si_O_Si_bridges": 44, "oxygens_on_one_Si": 8, "O_O_bonds": 0}, "structure_from_the_learned_potentials": {"cell_angstrom": [10.5, 10.5, 28.0], "elements": "O O O O O Si Si O Si Si Si Si O O O O O O Si O O O Si O Si Si O Si Si O O O O O O Si O O O O Si O O O O Si Si Si O O O Si Si Si O O O O O O O Si O O O Si O O Si Si O O Hf Hf O Hf Hf O Hf O O O O O Hf O O O O Hf O O Hf Hf Hf Hf Hf O Hf O O Hf Hf O O O O O O O O Hf O O Hf O Hf O O O O O Hf O O Hf O O O O O Hf O O O O Hf O Hf O O O Hf O O La O O O La La O La O", "tags": "1110001010101101001111000100110001011100111010110101001111011100011100002121211222111211111221211111222121112222222222212111111221222111211212221111111111", "positions_angstrom": [[7.377, 0.623, 9.747], [1.33, 7.691, 9.836], [10.147, 8.912, 12.833], [3.056, 2.138, 5.262], [9.836, 2.84, 7.555], [6.588, 8.017, 8.511], [8.801, 8.146, 13.564], [6.633, 6.939, 7.307], [2.797, 8.235, 9.356], [5.746, 5.693, 6.819], [6.663, 3.833, 12.424], [9.728, 3.36, 6.0], [9.525, 9.718, 10.381], [3.764, 1.575, 13.65], [7.892, 8.933, 8.357], [2.971, 2.02, 11.18], [4.562, 0.267, 6.429], [6.863, 2.815, 7.495], [6.639, 6.931, 11.595], [0.629, 3.076, 11.821], [7.402, 2.864, 11.303], [6.533, 7.344, 10.003], [1.737, 2.535, 6.096], [1.404, 1.349, 7.172], [3.181, 6.99, 6.675], [0.921, 6.118, 9.982], [0.522, 5.616, 8.504], [4.098, 9.515, 7.296], [9.973, 10.224, 11.876], [3.989, 9.556, 13.175], [2.936, 9.624, 8.447], [5.341, 8.984, 8.185], [10.031, 4.957, 6.126], [0.966, 0.432, 11.817], [1.696, 6.51, 6.274], [1.35, 1.818, 11.069], [3.607, 8.473, 10.732], [2.752, 7.281, 13.078], [3.284, 7.019, 8.309], [5.412, 4.876, 8.181], [4.258, 2.035, 12.172], [0.717, 1.749, 9.592], [6.782, 5.339, 11.845], [1.871, 3.975, 6.864], [4.958, 3.52, 12.361], [6.883, 3.196, 5.9], [0.859, 4.71, 11.916], [3.811, 0.102, 14.418], [3.531, 8.483, 6.173], [1.105, 4.898, 13.475], [0.426, 2.668, 5.14], [3.849, 8.174, 12.325], [5.512, 3.273, 8.295], [0.095, 1.511, 8.127], [10.272, 5.686, 11.099], [7.876, 7.675, 12.291], [2.041, 5.187, 10.812], [0.107, 4.066, 17.111], [6.562, 4.777, 5.77], [5.531, 1.067, 11.708], [8.926, 0.76, 12.452], [8.561, 10.152, 9.169], [9.449, 0.382, 8.029], [4.343, 6.039, 6.095], [8.344, 2.953, 5.292], [6.557, 1.713, 10.574], [5.483, 2.562, 9.706], [5.251, 7.339, 12.351], [0.892, 5.282, 6.965], [4.426, 1.811, 6.053], [4.299, 2.592, 7.476], [5.72, 2.302, 5.205], [7.404, 1.763, 22.43], [0.433, 2.74, 18.713], [2.151, 0.619, 22.85], [0.412, 8.02, 18.686], [3.904, 1.77, 22.43], [5.48, 6.94, 18.51], [9.299, 0.202, 17.212], [2.148, 5.873, 22.858], [0.401, 3.023, 20.851], [9.151, 8.313, 22.799], [7.564, 6.762, 17.176], [0.426, 9.347, 17.06], [3.911, 2.891, 18.687], [5.656, 0.619, 22.853], [2.041, 4.124, 19.086], [2.647, 6.524, 15.815], [3.832, 9.276, 17.287], [7.429, 2.919, 18.797], [3.841, 1.413, 17.239], [0.399, 5.548, 21.043], [3.899, 7.023, 22.427], [2.199, 0.199, 17.463], [9.152, 9.68, 21.321], [5.86, 5.411, 17.185], [7.44, 8.188, 18.659], [0.267, 6.613, 17.108], [9.122, 5.536, 17.654], [9.186, 4.187, 19.247], [9.149, 5.871, 22.86], [0.4, 1.766, 22.43], [5.653, 9.684, 21.325], [7.515, 4.161, 17.213], [5.651, 5.875, 22.857], [2.067, 9.421, 19.169], [9.581, 7.042, 14.424], [2.23, 6.857, 18.674], [7.404, 0.298, 21.032], [5.651, 3.061, 22.805], [9.152, 3.058, 22.813], [2.15, 9.687, 21.321], [2.148, 8.314, 22.793], [0.4, 8.274, 20.84], [7.402, 7.02, 22.43], [0.4, 0.301, 21.035], [9.151, 4.43, 21.338], [7.411, 3.021, 20.851], [5.647, 8.315, 22.799], [7.387, 9.771, 17.255], [3.902, 8.275, 20.841], [2.208, 3.823, 15.653], [1.995, 5.229, 17.168], [5.404, 5.646, 15.363], [2.444, 10.375, 15.266], [5.446, 0.036, 17.348], [0.614, 1.441, 17.023], [7.406, 8.27, 20.843], [3.9, 5.547, 21.044], [5.652, 9.412, 19.179], [3.905, 0.301, 21.037], [5.651, 4.435, 21.335], [2.153, 3.06, 22.805], [2.144, 1.631, 19.006], [9.071, 1.649, 18.626], [5.212, 0.109, 15.281], [0.399, 7.022, 22.427], [8.872, 1.359, 15.694], [3.841, 8.006, 18.816], [9.15, 0.614, 22.851], [9.196, 9.414, 19.093], [7.403, 5.547, 21.043], [2.148, 4.434, 21.334], [3.903, 3.023, 20.848], [9.169, 6.924, 19.105], [7.332, 0.891, 14.047], [3.985, 4.488, 17.464], [5.724, 4.112, 19.233], [7.192, 3.354, 13.828], [0.377, 2.9, 14.988], [3.625, 5.212, 14.122], [5.929, 1.658, 18.468], [1.123, 7.924, 14.834], [8.055, 9.25, 14.432]]}, "structure_after_r2SCAN": {"cell_angstrom": [10.5, 10.5, 28.0], "elements": "O O O O O Si Si O Si Si Si Si O O O O O O Si O O O Si O Si Si O Si Si O O O O O O Si O O O O Si O O O O Si Si Si O O O Si Si Si O O O O O O O Si O O O Si O O Si Si O O Hf Hf O Hf Hf O Hf O O O O O Hf O O O O Hf O O Hf Hf Hf Hf Hf O Hf O O Hf Hf O O O O O O O O Hf O O Hf O Hf O O O O O Hf O O Hf O O O O O Hf O O O O Hf O Hf O O O Hf O O La O O O La La O La O", "tags": "1110001010101101001111000100110001011100111010110101001111011100011100002121211222111211111221211111222121112222222222212111111221222111211212221111111111", "positions_angstrom": [[7.386, 0.625, 9.748], [1.319, 7.706, 9.828], [10.117, 8.96, 12.824], [3.056, 2.138, 5.262], [9.836, 2.84, 7.555], [6.588, 8.017, 8.511], [8.742, 8.18, 13.499], [6.633, 6.939, 7.307], [2.79, 8.236, 9.339], [5.746, 5.693, 6.819], [6.618, 3.87, 12.37], [9.728, 3.36, 6.0], [9.531, 9.726, 10.375], [3.673, 1.646, 13.522], [7.892, 8.933, 8.357], [2.99, 2.027, 11.037], [4.562, 0.267, 6.429], [6.863, 2.815, 7.495], [6.62, 6.954, 11.566], [0.711, 3.087, 11.855], [7.399, 2.881, 11.294], [6.499, 7.344, 9.983], [1.737, 2.535, 6.096], [1.404, 1.349, 7.172], [3.181, 6.99, 6.675], [0.913, 6.134, 9.972], [0.522, 5.616, 8.504], [4.098, 9.515, 7.296], [10.001, 10.264, 11.848], [3.946, 9.615, 13.083], [2.936, 9.624, 8.447], [5.341, 8.984, 8.185], [10.031, 4.957, 6.126], [1.017, 0.427, 11.784], [1.696, 6.51, 6.274], [1.37, 1.826, 11.041], [3.631, 8.484, 10.684], [2.73, 7.319, 12.976], [3.284, 7.019, 8.309], [5.412, 4.876, 8.181], [4.245, 2.068, 12.064], [0.67, 1.785, 9.6], [6.737, 5.361, 11.787], [1.871, 3.975, 6.864], [4.923, 3.556, 12.25], [6.883, 3.196, 5.9], [0.848, 4.742, 11.892], [3.783, 0.185, 14.298], [3.531, 8.483, 6.173], [1.044, 4.991, 13.444], [0.426, 2.668, 5.14], [3.852, 8.214, 12.272], [5.512, 3.273, 8.295], [0.095, 1.511, 8.127], [10.25, 5.683, 11.064], [7.911, 7.66, 12.188], [2.038, 5.211, 10.801], [0.134, 4.116, 16.931], [6.562, 4.777, 5.77], [5.532, 1.084, 11.688], [9.01, 0.864, 12.399], [8.564, 10.151, 9.163], [9.449, 0.382, 8.029], [4.343, 6.039, 6.095], [8.344, 2.953, 5.292], [6.57, 1.723, 10.558], [5.489, 2.563, 9.702], [5.262, 7.397, 12.349], [0.892, 5.282, 6.965], [4.426, 1.811, 6.053], [4.299, 2.592, 7.476], [5.72, 2.302, 5.205], [7.438, 1.827, 22.247], [0.459, 2.811, 18.546], [2.185, 0.683, 22.666], [0.453, 8.066, 18.514], [3.937, 1.834, 22.246], [5.512, 7.02, 18.324], [9.34, 0.261, 17.085], [2.182, 5.937, 22.674], [0.435, 3.087, 20.668], [9.185, 8.377, 22.616], [7.593, 6.842, 17.004], [0.454, 9.392, 16.903], [3.955, 2.964, 18.508], [5.69, 0.683, 22.67], [2.072, 4.196, 18.909], [2.693, 6.578, 15.684], [3.864, 9.344, 17.113], [7.464, 3.005, 18.614], [3.872, 1.475, 17.091], [0.433, 5.612, 20.86], [3.933, 7.087, 22.244], [2.235, 0.265, 17.324], [9.186, 9.745, 21.137], [5.904, 5.49, 16.996], [7.465, 8.256, 18.473], [0.318, 6.665, 16.94], [9.151, 5.611, 17.448], [9.215, 4.272, 19.059], [9.183, 5.935, 22.677], [0.434, 1.83, 22.247], [5.686, 9.748, 21.141], [7.55, 4.226, 17.014], [5.685, 5.939, 22.673], [2.104, 9.48, 19.004], [9.496, 7.101, 14.406], [2.27, 6.921, 18.504], [7.438, 0.362, 20.849], [5.684, 3.125, 22.621], [9.186, 3.122, 22.629], [2.184, 9.751, 21.138], [2.182, 8.378, 22.61], [0.434, 8.338, 20.657], [7.436, 7.084, 22.246], [0.434, 0.365, 20.851], [9.185, 4.494, 21.154], [7.444, 3.085, 20.668], [5.681, 8.379, 22.616], [7.422, 9.851, 17.086], [3.936, 8.339, 20.658], [2.278, 3.864, 15.511], [2.026, 5.265, 17.002], [5.451, 5.752, 15.189], [2.424, 10.472, 15.15], [5.474, 0.105, 17.184], [0.637, 1.485, 16.905], [7.44, 8.334, 20.66], [3.934, 5.611, 20.861], [5.678, 9.488, 19.001], [3.938, 0.365, 20.854], [5.685, 4.499, 21.152], [2.187, 3.124, 22.621], [2.181, 1.711, 18.851], [9.093, 1.73, 18.464], [5.2, 0.22, 15.125], [0.433, 7.086, 22.243], [8.949, 1.407, 15.541], [3.87, 8.071, 18.636], [9.184, 0.678, 22.667], [9.23, 9.482, 18.925], [7.437, 5.611, 20.86], [2.182, 4.498, 21.15], [3.937, 3.087, 20.664], [9.2, 6.992, 18.911], [7.353, 0.973, 13.949], [4.032, 4.561, 17.297], [5.767, 4.19, 19.056], [7.086, 3.412, 13.799], [0.451, 2.873, 14.814], [3.652, 5.277, 13.997], [5.977, 1.743, 18.265], [1.098, 7.927, 14.725], [7.902, 9.288, 14.263]]}, "run_times": ["melt and quench of 2 cells with the learned potential PET-MAD, 64 runs (154 atoms): 1,943 to 4,357 s each on 4 vCPUs (AMD EPYC, Intel Xeon).", "r²SCAN relaxation, 128 runs (154 atoms): 103 to 865 s each on 16 vCPUs (AMD EPYC, Intel Xeon).", "HSE06 single point, 4 runs (154 atoms): 361 to 417 s each on 16 vCPUs (AMD EPYC)."]}